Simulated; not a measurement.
{"formula": "Sc2FeAuC", "space_group": "P4/mmm", "property": "optical response and colour of a metal", "method": {"name": "r²SCAN", "program": "dft", "known_error": "In our tests on 21 metals, its reflectance near 633 nm missed the measured one by 4 percentage points in the median, but by 19 to 28 in copper, TiN and AuAl₂, and in an earlier test by 38 in VN."}, "notes": ["The spectrum is that of independent particles, without local fields or spin–orbit coupling. The free electrons' damping isn't calculated, but taken as 0.1 eV. The transitions between bands are smeared by 0.1 eV, and their lifetimes, which would smooth peaks and dips, are left out.", "A reflectance is a flat surface's at normal incidence, and the colour is that of its mirror reflection in daylight. They and ε are means over polarisations. The film is free-standing and has that mean ε, and the sunlight is AM1.5G. The sphere is far smaller than the wavelength, and a value for a range is a mean over photon energy.", "r²SCAN puts the filled d bands of Au too high, so any transitions from them begin too low, in a true metal by some tenths of an eV. These are the figures of the magnetic order that is given, and can change much with that order. The plasma energy and colour can be far off if the moments are false.", "The lowest plasmon is taken as the first energy at which ε₁ rises through zero with an ε₂ under 2, or under 5 if that zero is sharp. The strongest peak of energy loss can lie far higher. Over 8 eV ε₁ often grazes zero, so the plasmon can be many eV wide, and another zero could have counted. Its energy hasn't been tested against measurement.", "The remaining notes are on the crystal's structure and ground state.", "r²SCAN can give a metal moments that are too large, or that the real one lacks, and can choose the wrong order."], "values": {"unscreened_plasma_energy_of_free_electrons_eV": 3.3, "least_unscreened_plasma_energy_over_polarisations_eV": 2.98, "polarisation_of_plasmon_and_onset": "along c", "lowest_plasmon_eV": 8.65, "interband_onset_eV": null, "reflectance_percent": {"450 nm": 43, "550 nm": 47, "633 nm": 44, "650 nm": 44}, "permittivity_at_633_nm": {"ε1": 4.8, "ε2": 15}, "interband_ε2": {"0.5 eV": 57, "0.75 eV": 33, "1 eV": 24, "1.25 eV": 14, "1.5 eV": 11, "2 eV": 15, "3 eV": 11, "5 eV": 7.4}, "colour_CIELAB": {"L*": 73, "a*": -3, "b*": 3, "C*": 4}, "sunlight_absorbed_by_an_opaque_piece_percent": 49, "daylight_through_a_10_nm_film_percent": 29, "width_of_hyperbolic_range_eV": 0.0, "absorption_of_a_small_sphere_in_water_um2_per_um3": {"400 to 700 nm": 17, "700 to 1350 nm": 8.9}, "mean_interband_ε2_from_800_to_2500_nm": 25}, "structure": {"cell": {"a": 4.583, "c": 3.702}, "sites": [["Sc", "2e", 0, 0.5, 0.5], ["Fe", "1a", 0, 0, 0], ["Au", "1c", 0.5, 0.5, 0], ["C", "1b", 0, 0, 0.5]], "relaxed_in": "r²SCAN", "starting_structure": "a calculated one from the Open Quantum Materials Database"}, "ground_state": {"method": "r²SCAN", "program": "dft", "energy_above_hull_meV_per_atom": 0, "magnetic_order": "antiferromagnetic"}, "notes_on_the_results": {"notes": ["The free electrons' plasma energy is 3.30 eV (3.0 across c and 3.9 along c). The plasmon is given for light polarised along c, where the crystal conducts best. That polarisation's ε₁ first rises through zero at 1.08 eV, but with an ε₂ of 16 that is too damped to count as a plasmon. The lowest zero that is sharp, or has little loss, is the plasmon at 8.65 eV.", "Up to 8 eV, the mean ε₂ of the transitions between bands has a local peak of 16 at 2.2 eV. For light polarised along c, the ε₂ of the transitions between bands is already over 1 at 0.3 eV, the lowest energy that is looked at, so no onset is given. A clear window, in which it stays under 1 just above the plasmon, is looked for only where the plasmon lies under 5 eV.", "At 633 nm, by axis, ε is 4.9 + 12i across c and 4.5 + 20i along c. Depending on the polarisation, it reflects 40% across c and 50% along c, a contrast of 10 points.", "Between 0.5 and 5 eV, a small sphere of it in water absorbs with its most prominent peak at 1.45 eV, where its cross-section for each volume is 14 μm² per μm³ and ε is −2.0 + 8.9i for the polarisation that absorbs most. By 5 eV that cross-section has risen further, to 51. The sphere's plasmon needs ε₁ near −3.5 and a small ε₂.", "From 2.71 eV to 3.35 eV, ε₁ is negative for one polarisation and positive for another, and that is the widest of several such stretches. But to count as hyperbolic it has to be larger in size than ε₂ in both, and no such range is 0.05 eV wide. Within that stretch it comes nearest at 3.08 eV, where ε is 3.4 + 9.4i across c and −2.9 + 12i along c."]}, "run_times": {"this_property": ["r²SCAN single point with independent-particle optics (10 atoms, 576 k-points, 142 bands, k·p interpolation between the k-points, spin-polarised): 61 s on 16 vCPUs (AMD EPYC)."]}}